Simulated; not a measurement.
{"formula": "Ba3Sr2Ca4Mg3Si6O24", "space_group": "P3", "property": "relaxed structure and formation energy", "method": {"name": "r²SCAN", "program": "dft", "known_error": "On oxides and halides in our tests, it missed measured formation enthalpies by 0.07 eV per atom and volumes by 1% on average. Its competing phases and elements may have used any of our builds. Put on one zero, their energies agreed within 0.13 meV per atom in nine of ten, but about one magnetic run in fifty ended in another state."}, "notes": ["A learned potential took the relaxation's first steps, and DFT finished it. No distortion of lower symmetry was looked for, except any that an order of spins or orbitals brings, so the crystal may be unstable against one.", "The hull is built from a list of measured and predicted phases of these elements, in the same method. Most of those were relaxed by a learned potential and then loosely by DFT, which in a few left the potential's cell as it was.", "A label such as Ba1 counts that element's sites, in the structure's order.", "Our list of phases has no other structure of this formula, so none was compared.", "The relaxed crystal is itself among the listed phases, one from the Materials Project.", "The gap in r²SCAN is typically 20 to 30% too narrow, by our tests."], "caution": "Some of these results are doubtful; see the notes after them.", "structure": {"cell": {"a": 5.449, "c": 20.647}, "sites": [["Ba", "1a", 0, 0, 0], ["Ba", "1a", 0, 0, 0.3302], ["Ba", "1a", 0, 0, 0.6644], ["Sr", "1b", "1/3", "2/3", 0.5495], ["Sr", "1b", "1/3", "2/3", 0.8856], ["Ca", "1b", "1/3", "2/3", 0.2184], ["Ca", "1c", "2/3", "1/3", 0.1121], ["Ca", "1c", "2/3", "1/3", 0.4425], ["Ca", "1c", "2/3", "1/3", 0.7766], ["Mg", "1a", 0, 0, 0.1661], ["Mg", "1a", 0, 0, 0.4961], ["Mg", "1a", 0, 0, 0.8317], ["Si", "1b", "1/3", "2/3", 0.0773], ["Si", "1b", "1/3", "2/3", 0.4047], ["Si", "1b", "1/3", "2/3", 0.741], ["Si", "1c", "2/3", "1/3", 0.2556], ["Si", "1c", "2/3", "1/3", 0.5881], ["Si", "1c", "2/3", "1/3", 0.9234], ["O", "1b", "1/3", "2/3", 0], ["O", "1b", "1/3", "2/3", 0.3272], ["O", "1b", "1/3", "2/3", 0.6637], ["O", "1c", "2/3", "1/3", 0.0013], ["O", "1c", "2/3", "1/3", 0.3335], ["O", "1c", "2/3", "1/3", 0.666], ["O", "3d", 0.1147, 0.3549, 0.1088], ["O", "3d", 0.1204, 0.3531, 0.7726], ["O", "3d", 0.123, 0.3534, 0.4369], ["O", "3d", 0.3502, 0.1978, 0.5558], ["O", "3d", 0.3499, 0.1989, 0.8913], ["O", "3d", 0.3551, 0.2391, 0.2238]], "relaxed_in": "r²SCAN", "before_relaxation": {"source": "a calculated one from the Materials Project", "space_group": "P3", "cell": {"a": 5.517, "c": 20.861}, "sites": [["Ba", "1a", 0, 0, 0], ["Ba", "1a", 0, 0, 0.3305], ["Ba", "1a", 0, 0, 0.6647], ["Sr", "1b", "1/3", "2/3", 0.55], ["Sr", "1b", "1/3", "2/3", 0.8861], ["Ca", "1b", "1/3", "2/3", 0.2194], ["Ca", "1c", "2/3", "1/3", 0.1108], ["Ca", "1c", "2/3", "1/3", 0.4415], ["Ca", "1c", "2/3", "1/3", 0.7758], ["Mg", "1a", 0, 0, 0.1665], ["Mg", "1a", 0, 0, 0.4968], ["Mg", "1a", 0, 0, 0.8319], ["Si", "1b", "1/3", "2/3", 0.0773], ["Si", "1b", "1/3", "2/3", 0.4049], ["Si", "1b", "1/3", "2/3", 0.741], ["Si", "1c", "2/3", "1/3", 0.2559], ["Si", "1c", "2/3", "1/3", 0.5886], ["Si", "1c", "2/3", "1/3", 0.9234], ["O", "1b", "1/3", "2/3", 0], ["O", "1b", "1/3", "2/3", 0.3276], ["O", "1b", "1/3", "2/3", 0.6637], ["O", "1c", "2/3", "1/3", 0.0014], ["O", "1c", "2/3", "1/3", 0.3339], ["O", "1c", "2/3", "1/3", 0.6666], ["O", "3d", 0.1133, 0.3554, 0.1088], ["O", "3d", 0.1182, 0.3542, 0.7726], ["O", "3d", 0.1199, 0.3543, 0.4371], ["O", "3d", 0.35, 0.1977, 0.5568], ["O", "3d", 0.3498, 0.1986, 0.8918], ["O", "3d", 0.3552, 0.2407, 0.2247]]}}, "values": {"formation_energy_eV_per_atom": -3.262, "energy_above_hull_meV_per_atom": 5, "cohesive_energy_eV_per_atom": 6.1, "band_gap_eV": 5.89, "density_g_per_cm3": 4.29, "volume_Å3_per_atom": 12.64, "magnetic_order": "none", "dimensions_of_bonding": 3, "is_polar": true, "nearest_neighbours_Å": {"Si–O": 1.6, "Mg–O": 2.06, "Ca–O": 2.25, "Sr–O": 2.36, "Ba–O": 2.78}, "neighbours": {"Ba1": "12 O (3 at 2.79, 3 at 2.82 and 6 at 3.15 Å)", "Ba2 and Ba3": "12 O (6 at 2.78 to 2.80 and 6 at 3.15 Å)", "Sr1 and Sr2": "10 O at 2.36 to 2.86 Å", "Ca1 and Ca2": "7 O (4 at 2.25 to 2.39 and 3 at 2.72 to 2.76 Å) [3 more O at 3.06 to 3.07 Å]", "Ca3 and Ca4": "10 O (4 at 2.25 to 2.44 and 6 at 2.78 to 3.03 Å) and 1 Si at 3.01 to 3.03 Å", "Mg1, Mg2 and Mg3": "6 O at 2.06 to 2.09 Å [MgO₆ octahedron, angles 88 to 95°]", "Si1, Si2, Si3, Si4, Si5 and Si6": "4 O at 1.60 to 1.65 Å [SiO₄ tetrahedron, angles 105 to 114°]", "O1 and O3": "1 Si at 1.60 Å, 1 Sr at 2.36 Å and 3 Ba at 3.15 Å", "O2, O4, O5 and O6": "1 Si at 1.60 to 1.61 Å, 1 Ca at 2.25 to 2.29 Å and 3 Ba at 3.15 Å", "O7 and O12": "1 Si at 1.64 Å, 1 Mg at 2.08 Å, 2 Ca (1 at 2.39 and 1 at 2.72 to 2.76 Å) and 1 Ba at 2.78 to 2.82 Å", "O8 and O9": "1 Si at 1.65 Å, 1 Mg at 2.09 Å, 2 Ca (1 at 2.42 to 2.44 and 1 at 3.02 to 3.03 Å), 1 Sr at 2.77 to 2.78 Å and 1 Ba at 2.78 to 2.80 Å", "O10 and O11": "1 Si at 1.64 Å, 1 Mg at 2.06 to 2.07 Å, 2 Sr at 2.60 to 2.86 Å, 1 Ca at 2.78 to 2.80 Å and 1 Ba at 2.79 Å"}, "shortest_distances_of_other_pairs_Å": {"Ca–Si": 2.91, "Sr–Si": 2.99, "Ca–Mg": 3.33, "Sr–Mg": 3.33, "Ba–Mg": 3.39, "Ba–Si": 3.5, "Mg–Si": 3.64, "Ca–Ca": 3.84, "Sr–Ca": 3.84, "Ba–Ca": 3.9, "Ba–Sr": 3.93}, "lowest_mixture_of_other_formulas": [{"formula": "BaCa2MgSi2O8", "space_group": "P-3", "share_of_atoms": 0.667, "formation_energy_eV_per_atom": -3.267, "structure_is_from": "the Materials Project"}, {"formula": "BaSr2MgSi2O8", "space_group": "P-3m1", "share_of_atoms": 0.333, "formation_energy_eV_per_atom": -3.267, "structure_is_from": "the Materials Project"}], "energy_above_that_mixture_meV_per_atom": 5}, "notes_on_the_results": {"notes": ["Through its 12 O, Ba1 shares faces with 3 Sr and 2 Mg, edges with 6 Ba, 3 Ca and 6 Si, and corners with 6 Ca. Through its 12 O, Ba2 shares faces with 3 Ca and 2 Mg, edges with 6 Ba, 3 Ca and 6 Si, and corners with 3 Sr and 3 Ca. Through its 12 O, Ba3 shares faces with 3 Sr, 3 Ca and 2 Mg, edges with 6 Ba and 6 Si, and corners with 3 Sr and 3 Ca. Through its 10 O, each Sr shares faces with 3 Ba, 3 Ca, 3 Mg and 1 Si, edges with 3 Si, and corners with 3 Ba, 6 Sr and 1 Si. Through their 7 O, Ca1 and Ca2 each share a face with 1 Si, edges with 3 Ba, 3 Ca and 3 Mg, and corners with 3 Ba and 4 Si. Through their 10 O, Ca3 and Ca4 each share faces with 3 Ba, 3 Sr, 3 Mg and 1 Si, edges with 3 Si, and corners with 3 Ba, 6 Ca and 1 Si. Through its 6 O, Mg1 shares faces with 2 Ba, edges with 6 Ca, and corners with 6 Si. Through their 6 O, Mg2 and Mg3 each share faces with 2 Ba, 3 Sr and 3 Ca, and corners with 6 Si. Through its 4 O, each Si shares faces with 0 to 1 Sr and 0 to 1 Ca, edges with 3 Ba, 0 to 3 Sr and 0 to 3 Ca, and corners with 0 to 1 Sr, 0 to 4 Ca and 3 Mg.", "The formation energy is relative to bcc Ba, fcc Sr (ferromagnetic in r²SCAN, unlike the real metal; the moments lower that metal by about 8 meV per Sr atom), fcc Ca, hcp Mg, diamond Si and O₂ molecules.", "No moments survive from a start with parallel spins.", "Whether the band gap is direct is left open, since the calculated cell is nearly 3 copies of a smaller one, whose bands it folds together."]}, "run_times": {"relaxation_and_ground_state": ["The learned potential PET-MAD, first guess at the structure, which DFT may not use (42 atoms): 20 s on 4 vCPUs (AMD EPYC).", "r²SCAN single point, 2 runs (42 atoms): 20 s (98 k-points) and 21 s (36 k-points, spin-polarised) on 16 vCPUs (AMD EPYC).", "r²SCAN relaxation (42 atoms, 36 k-points, 6 steps): 26 s on 16 vCPUs (AMD EPYC).", "r²SCAN single point with band energies, 3 runs (42 atoms, 36 k-points): from 16 s to 29 s (both of those: bands at 25 k-points) on 16 vCPUs (AMD EPYC), summing to 64 s.", "Together these used 36 vCPU-minutes."]}}